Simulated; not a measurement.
{"formula": "Pb2OClF", "space_group": "Cmme", "property": "lattice thermal conductivity", "of": {"temperature_K": 300}, "method": {"name": "the phonons' Boltzmann equation with three-phonon, four-phonon and isotope scattering, and wave-like tunnelling between branches, on forces from r²SCAN", "program": "The DFT code, phono3py 4.13 and FourPhonon 1.3, with our own scripts for the force constants", "known_error": "In our test of r²SCAN near 300 K on 7 crystals with such strongly damped phonons, it was typically a factor of 1.4 from the measured value, and mostly too low."}, "notes": ["The conductivity is a mean over directions, for the perfect lattice as it is at 0 K, whether or not that survives to this temperature.", "The force constants were fitted to the forces in 128 randomly displaced supercells, with Born charges found by perturbation theory with r²SCAN.", "The strongest bonds set the cubic forces' share, which says little of a loosely held atom.", "The carriers' medians are weighted by the heat that each mode carries, and that of the free path needn't be the product of the other two. These medians follow whichever modes still carry the heat, so more scattering can raise them.", "The carriers' speed along a direction is only its part that way, and the figures that name no direction are of the mean.", "Branches are counted from the lowest at each wavevector.", "The phonons' mesh has 810 wavevectors, and a listed mode's share of the heat is that of all its equivalent wavevectors together. The modes nearest Γ also stand for the longer waves that the mesh misses, so their shares, and those of the lowest frequencies, depend on the mesh.", "Tunnelling between branches is in the conductivity, and is left out of the shares of the heat and of the medians.", "Wavevectors q are in the reciprocal axes of the conventional cell. After ≡ comes the shortest equivalent one.", "The vibrations are calculated without spin–orbit coupling, which can shift them with such heavy atoms.", "The remaining notes are on the crystal's structure and ground state.", "The gap in r²SCAN is typically 20 to 30% too narrow, by our tests.", "With spin–orbit coupling a gap in r²SCAN is usually too narrow, so it needn't be nearer the real one than the gap without."], "caution": "Some of these results are doubtful; see the notes after them.", "values": {"conductivity_W_per_m_K": 1.5, "conductivity_by_axis_W_per_m_K": {"a": 2.2, "b": 0.85, "c": 1.4}, "isotopically_pure_conductivity_W_per_m_K": 1.5, "conductivity_in_100_nm_grains_W_per_m_K": 1.3, "conductivity_by_axis_within_one_100_nm_grain_W_per_m_K": {"a": 1.9, "b": 0.7, "c": 1.2}, "frequency_below_which_heat_is_carried_in_100_nm_grains_cm-1": {"50%": 42, "90%": 312}, "percent_of_heat_by_the_lowest_three_branches_in_100_nm_grains": 58, "lattice_thermal_diffusivity_mm2_per_s": 0.81, "isochoric_heat_capacity_MJ_per_m3_K": 1.83, "heat_carriers": {"median_free_path_nm": 8.0, "median_speed_km_per_s": 1.5, "median_lifetime_ps": 6.2, "percent_of_heat_capacity_that_carries_half_the_heat": 2.5}, "heat_carriers_along_the_best_direction": {"median_speed_km_per_s": 1.4, "median_lifetime_ps": 5.1, "percent_of_heat_capacity_that_carries_half_the_heat": 2.1}, "heat_carriers_along_the_worst_direction": {"median_speed_km_per_s": 1.0, "median_lifetime_ps": 10, "percent_of_heat_capacity_that_carries_half_the_heat": 0.48}, "frequency_below_which_heat_is_carried_cm-1": {"50%": 38, "90%": 254}, "percent_of_heat_by_frequency_cm-1": {"0 to 50": 64, "50 to 100": 16, "100 to 150": 3, "150 to 200": 3, "200 to 250": 4, "250 to 300": 1, "300 to 350": 4, "350 to 400": 3, "over 400": 2}, "percent_of_heat_by_branch": {"1": 18, "2": 24, "3": 22, "4": 4, "5": 3, "6": 2, "7 to 30": 27}, "modes_that_carry_the_most_heat": [{"branch": 3, "at": "q = (1/9, 0, 0)", "equivalent_wavevectors": 2, "frequency_cm-1": 23, "speed_km_per_s": 3.4, "lifetime_ps": 25, "percent_of_heat": 2.2}, {"branch": 1, "at": "q = (0, 0, 1/9)", "equivalent_wavevectors": 2, "frequency_cm-1": 7, "speed_km_per_s": 1.1, "lifetime_ps": 190, "percent_of_heat": 1.8}, {"branch": 3, "at": "q = (0, 1/5, 0)", "equivalent_wavevectors": 2, "frequency_cm-1": 14, "speed_km_per_s": 2.6, "lifetime_ps": 43, "percent_of_heat": 1.7}, {"branch": 3, "at": "q = (1/9, 0, 1/9)", "equivalent_wavevectors": 4, "frequency_cm-1": 26, "speed_km_per_s": 2.8, "lifetime_ps": 17, "percent_of_heat": 1.7}, {"branch": 3, "at": "q = (0, 0, 1/9)", "equivalent_wavevectors": 2, "frequency_cm-1": 20, "speed_km_per_s": 3.0, "lifetime_ps": 24, "percent_of_heat": 1.7}, {"branch": 2, "at": "q = (0, 1/5, 1/9)", "equivalent_wavevectors": 4, "frequency_cm-1": 14, "speed_km_per_s": 1.7, "lifetime_ps": 42, "percent_of_heat": 1.5}, {"branch": 1, "at": "q = (1/9, 0, 0)", "equivalent_wavevectors": 2, "frequency_cm-1": 7, "speed_km_per_s": 1.2, "lifetime_ps": 130, "percent_of_heat": 1.3}, {"branch": 2, "at": "q = (1/9, 0, 1/9)", "equivalent_wavevectors": 4, "frequency_cm-1": 18, "speed_km_per_s": 1.9, "lifetime_ps": 29, "percent_of_heat": 1.3}], "heat_capacity_weighted_anharmonic_linewidth_percent_of_frequency": 6.5, "cubic_forces_at_classical_thermal_displacements_percent_of_harmonic": 20, "four_phonon_percent_of_heat_carrying_phonons_scattering": 14, "tunnelling_percent_of_conductivity": 14}, "structure": {"cell": {"a": 5.757, "b": 12.635, "c": 5.784}, "sites": [["Pb", "8m", 0, 0.1025, 0.2204], ["O", "4a", 0.25, 0, 0], ["Cl", "4g", 0, 0.25, 0.7845], ["F", "4b", 0.25, 0, 0.5]], "relaxed_in": "r²SCAN", "starting_structure": "a measured one from the Crystallography Open Database"}, "ground_state": {"method": "r²SCAN", "program": "dft", "energy_above_hull_meV_per_atom": 0, "magnetic_order": "none"}, "notes_on_the_results": {"notes": ["The conductivity would be 16% higher without four-phonon scattering, and unchanged in the relaxation-time approximation.", "Our own correction for the longest sound waves, which phono3py's mesh samples poorly, gives 8% of the conductivity.", "The grains' walls are taken to scatter every phonon. The conductivity in grains includes 0.21 W/(m K) of tunnelling, which was calculated again with the walls' scattering added to the modes' widths. The values by axis within one grain include tunnelling.", "Tunnelling isn't calculated again for the mean values without four-phonon scattering and with one isotope of each element, but is held at 0.21 W/(m K).", "By the fitted force constants, the lowest optical mode at Γ is 56 cm⁻¹, with 100% of its kinetic energy on Pb; and the lowest mode of the waves that double the cell, at the zone-boundary point q = (1, 0, 0) ≡ (0, 1, 0), is 19 cm⁻¹, moving the atoms mostly along a, with 95% of its kinetic energy on Pb. Under 40 cm⁻¹ the fit can be off by tens of cm⁻¹, and can hide a weak instability. A mode can be low because its atoms are heavy, so these shares needn't show which atom is held most loosely.", "At 300 K its phonons are strongly damped. Heat then also shifts their frequencies, which is left out, and can change the value by a third or more.", "A separate calculation of its harmonic spectrum, by frozen waves, found no imaginary mode at its own wavevectors."]}, "run_times": {"this_property": ["Drawing of randomly displaced supercells: 1 s on 4 vCPUs (Intel Xeon).", "r²SCAN single point, 90 runs: from 9 s (30 atoms, 4 k-points) to 28 s (40 atoms, 2×2×2 k-mesh) on 4 vCPUs (AMD EPYC), summing to 25 min.", "r²SCAN single point, 42 runs: from 7 s (50 atoms, 6 k-points) to 16 s (50 atoms, 9 k-points) on 16 vCPUs (AMD EPYC), summing to 7.4 min.", "r²SCAN DFPT permittivity and Born charges with their ground state (10 atoms, 48 k-points, further k-points of its own for the field's response): 12 s on 16 vCPUs (AMD EPYC).", "phono3py and FourPhonon, phonon Boltzmann transport with three-phonon scattering and randomly sampled four-phonon processes, after a fit of force constants to given forces (10 atoms, 810 three-phonon q-points): 2.7 min on 16 vCPUs (Intel Xeon).", "Together these used 4.4 vCPU-hours."]}}